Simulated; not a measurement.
{"formula": "Ag6OF4", "space_group": "Cc", "property": "electric field gradients and quadrupole couplings", "method": {"name": "r²SCAN", "program": "dft", "known_error": "In our tests on 74 crystals, 83 quadrupole couplings of various elements lay typically 10% from the measured ones, and within 25% four times in five, though small ones can be far off."}, "notes": ["The gradients are for atoms at rest. Vzz is the tensor's principal value of largest size. A coupling is the size of eQVzz/h, for the isotope's tabulated quadrupole moment Q (Stone, IAEA, INDC(NDS)-0833, 2021). A site's number counts its element's sites in the structure's order.", "The remaining notes are on the crystal's structure and ground state.", "r²SCAN puts Cu's and Ag's filled d levels too high, so such a compound's gap is typically 1 to 2 eV too narrow, and can close."], "caution": "Some of these results are doubtful; see the notes after them.", "structure": {"cell": {"a": 10.208, "b": 6.476, "c": 10.427, "beta": 102.3}, "sites": [["Ag", "4a", 0, 0.0211, 0], ["Ag", "4a", 0.0783, 0.224, 0.7923], ["Ag", "4a", 0.0914, 0.3984, 0.5422], ["Ag", "4a", 0.1995, 0.1839, 0.3449], ["Ag", "4a", 0.3338, 0.1628, 0.0937], ["Ag", "4a", 0.4165, 0.2813, 0.7813], ["O", "4a", 0.4251, 0.4419, 0.1815], ["F", "4a", 0.1135, 0.2826, 0.1319], ["F", "4a", 0.2232, 0.4244, 0.896], ["F", "4a", 0.2711, 0.1613, 0.5775], ["F", "4a", 0.4061, 0.0185, 0.3689]], "relaxed_in": "r²SCAN", "starting_structure": "a calculated one from the Alexandria database"}, "values": {"sites": {"Ag1": {"Vzz_1e21_V_per_m2": 9.24, "asymmetry": 0.49}, "Ag2": {"Vzz_1e21_V_per_m2": -10.6, "asymmetry": 0.78}, "Ag3": {"Vzz_1e21_V_per_m2": -5.48, "asymmetry": 0.66}, "Ag4": {"Vzz_1e21_V_per_m2": -7.22, "asymmetry": 0.74}, "Ag5": {"Vzz_1e21_V_per_m2": -10.1, "asymmetry": 0.16}, "Ag6": {"Vzz_1e21_V_per_m2": -8.38, "asymmetry": 0.44}, "O": {"Vzz_1e21_V_per_m2": -8.61, "asymmetry": 0.86, "Vzz_axis": "at 89° to its shortest bond (to Ag)", "isotope": "17O", "quadrupole_coupling_size_MHz": 5.33, "highest_NQR_line_MHz": 1.44}, "F1": {"Vzz_1e21_V_per_m2": -4.08, "asymmetry": 0.69}, "F2": {"Vzz_1e21_V_per_m2": 7.76, "asymmetry": 0.37}, "F3": {"Vzz_1e21_V_per_m2": -6.18, "asymmetry": 0.8}, "F4": {"Vzz_1e21_V_per_m2": 6.28, "asymmetry": 0.53}}}, "ground_state": {"method": "r²SCAN", "program": "dft", "energy_above_hull_meV_per_atom": 58, "magnetic_order": "none"}, "notes_on_the_results": {"notes": ["By Löwdin's projections, O's p orbital along the axis of Vzz holds 1.82 electrons, and the two across it 1.61 each on average. These counts move charge from anions to cations, so they compare only between sites with like neighbours, and to about 0.03 electron. In our tests such counts followed large changes of a gradient, but not always those of about 10%.", "Where the asymmetry is near 1, Vzz's sign and axis say little."]}, "run_times": {"this_property": ["r²SCAN single point with electric field gradients (22 atoms, 108 k-points): 19 s on 16 vCPUs (AMD EPYC).", "r²SCAN single point (22 atoms, 108 k-points): 27 s on 16 vCPUs (AMD EPYC).", "Together these used 12 vCPU-minutes."]}}